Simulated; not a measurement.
{"formula": "Zr6CoZn5", "space_group": "Immm", "property": "magnetic ground state among collinear orders", "method": {"name": "r²SCAN", "program": "dft", "known_error": "On metals of V to Ni other than oxides and halides in our tests, it told rightly whether a magnet has a net moment or is an antiferromagnet in 82 of 96, made strong magnets' net moments 14% too large on average, and gave moments to 13 of 22 that have no magnetic order. Its competing phases and elements may have used any of our builds. Put on one zero, their energies agreed within 0.13 meV per atom in nine of ten, but about one magnetic run in fifty ended in another state."}, "notes": ["The moments are spins alone, and a site's is that within a sphere whose radius is about 0.4 of its atom's shortest bond.", "A label such as Zr2 counts that element's sites, in the structure's order.", "r²SCAN puts the magnetic metals Cr, Fe and Co too low in energy beside many of their compounds, so one that has been made can seem unstable, most of all where that element is among its competing phases.", "Plain r²SCAN's moments in the antiferromagnetic metals that we tested were about right where the measured ones are large, but 1 to 2 μB too high where those are about 2 μB or less. Plain r²SCAN also gives moments, small or large, to many metals that have no magnetic order."], "caution": "Some of these results are doubtful; see the notes after them.", "structure": {"cell": {"a": 4.677, "b": 6.625, "c": 14.022}, "sites": [["Zr", "4g", 0, 0.2441, 0], ["Zr", "8l", 0, 0.2533, 0.3359], ["Co", "2b", 0, 0.5, 0.5], ["Zn", "2c", 0.5, 0.5, 0], ["Zn", "4i", 0, 0, 0.1684], ["Zn", "4j", 0.5, 0, 0.3333]], "relaxed_in": "r²SCAN", "starting_structure": "a calculated one from the Alexandria database"}, "values": {"magnetic_order": "antiferromagnetic", "kind_of_order_is_decided_in_this_method": true, "net_moment_μB_per_formula_unit": 0.0, "site_moments_μB": {"Zr2": [0.04, -0.04], "Co": [1.79, -1.79]}, "list_of_orders": [{"order": "spins opposed in none of the Co–Co pairs at 4.68 Å, all at 6.62 Å and half at 8.10 Å", "energy_meV_per_magnetic_atom": -9.3}, {"order": "the ground state's order (spins opposed in all of the Co–Co pairs at 4.68 Å, all at 6.62 Å and half at 8.10 Å)", "energy_meV_per_magnetic_atom": -9.3}, {"order": "spins opposed in none of the Co–Co pairs at 4.68 Å, none at 6.62 Å and all at 8.10 Å", "energy_meV_per_magnetic_atom": -3.3}, {"order": "spins opposed in all of the Co–Co pairs at 4.68 Å, none at 6.62 Å and half at 8.10 Å", "energy_meV_per_magnetic_atom": -0.5}, {"order": "parallel spins", "energy_meV_per_magnetic_atom": 0}]}, "ground_state": {"method": "r²SCAN", "program": "dft", "energy_above_hull_meV_per_atom": 14}, "notes_on_the_results": {"notes": ["By their coarse meshes of k-points, the list's energies can be several meV off.", "Spins are opposed in all of the Co–Co pairs at 4.68 Å and in all at 6.62 Å. The spins form alternating (110) layers, 3.8 Å apart.", "This is the lowest state found from six collinear starts. The list's distances and energies, per Co, are from rougher runs with fewer k-points, on the structure relaxed from parallel spins. With the full k-points, and relaxed only where that promised a gain, this state lies 8.4 meV per Co below parallel spins. Relaxing this order promised next to no gain, so its structure is the one to which the parallel start relaxed. The list leaves out the state without moments, which lies at +694."]}}